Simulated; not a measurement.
{"formula": "C16H12N8S2", "space_group": "P-1", "property": "spin–orbit splittings at the band edges", "method": {"name": "r²SCAN with spin–orbit coupling", "program": "dft", "known_error": "In our tests on 11 semiconductors with no atom heavier than tellurium, r²SCAN's split-off energies were typically 5% under the measured ones (in Carrier and Wei, arXiv:cond-mat/0403409), while its gaps are usually too narrow, and its spin splittings have had only one test against measurement (Sakano et al., arXiv:1205.3005)."}, "notes": ["The bands, and so the gap, were made self-consistent with spin–orbit coupling, with no atom moved.", "The crystal has an inversion, which with time reversal keeps every level twofold, so no band's spins are split.", "Coordinates of k are in the reciprocal axes of the conventional cell.", "The remaining notes are on the crystal's structure and ground state.", "In a crystal of molecules, the gap in r²SCAN+rVV10 was typically 35 to 45% narrower than by G₀W₀ in our tests."], "structure": {"cell": {"a": 5.358, "b": 7.608, "c": 9.685, "alpha": 93.26, "beta": 93.48, "gamma": 103.29}, "sites": [["C", "2i", -0.0136, 0.0694, 0.2452], ["C", "2i", 0.1738, 0.8365, 0.5458], ["C", "2i", 0.2108, 0.9507, 0.666], ["C", "2i", 0.2074, 0.2048, 0.2771], ["C", "2i", 0.2262, 0.3174, 0.3988], ["C", "2i", 0.2802, 0.7262, 0.0414], ["C", "2i", 0.457, 0.4645, 0.4336], ["C", "2i", 0.4934, 0.4024, 0.7886], ["H", "2i", 0.0333, 1.0206, 0.8476], ["H", "2i", 0.1429, 0.7705, 0.9736], ["H", "2i", 0.209, 0.4136, 0.6441], ["H", "2i", 0.3199, 0.8493, 0.4716], ["H", "2i", 0.3882, 0.0529, 0.6893], ["H", "2i", 0.3606, 0.2242, 0.2075], ["N", "2i", 0.0374, 0.2941, 0.4865], ["N", "2i", 0.3452, 0.3244, 0.8821], ["N", "2i", 0.3971, 0.4747, 0.6771], ["N", "2i", 0.4777, 0.2506, 0.9785], ["S", "2i", 0.1872, 0.6088, 0.1842]], "relaxed_in": "r²SCAN+rVV10", "starting_structure": "a measured one from the Crystallography Open Database"}, "values": {"r²SCAN_gap_without_the_coupling_eV": 2.11, "r²SCAN_gap_with_the_coupling_eV": 2.11, "valence_top_at": "zone-boundary point k = (0.5, 0, 0)", "conduction_bottom_at": "zone-boundary point k = (0, 0.5, 0)", "valence_spin_splitting_meV": 0, "valence_spin_splitting_coefficient_α_eV_Å": 0, "conduction_spin_splitting_meV": 0, "conduction_spin_splitting_coefficient_α_eV_Å": 0}, "ground_state": {"method": "r²SCAN+rVV10", "program": "dft", "energy_above_hull_meV_per_atom": 275, "magnetic_order": "none"}, "notes_on_the_results": {"notes": ["Without the coupling, neither edge is a threefold level that lies clear of the other bands, so no split-off energy is given.", "The remaining notes are on the crystal's structure and ground state.", "Its volume ends 6% smaller than in the measured structure from which it began. The calculation leaves out thermal and zero-point expansion."]}, "run_times": {"this_property": ["r²SCAN single point, 2 runs (38 atoms): 4 s (30 k-points) and 7 s (105 k-points) on 16 vCPUs (AMD EPYC).", "r²SCAN single point with band energies, 2 runs (38 atoms, 30 k-points): 9 s (bands at 67 k-points) and 10 s (bands at 114 k-points) on 16 vCPUs (AMD EPYC).", "r²SCAN+SOC single point with band energies (38 atoms, 30 k-points, with a search for the band edges over many further k-points): 23 s on 16 vCPUs (AMD EPYC).", "Together these used 14 vCPU-minutes."]}}